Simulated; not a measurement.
{"material": "amorphous B₇₃C₂₇ at 1.938 g/cm³", "family": "covalent amorphous films", "design": {"base": "B", "second": "C", "second_percent": 27, "third": null, "third_percent": 0, "fourth": null, "fourth_percent": 0, "packing": 72}, "nominal_atomic_percent": {"B": 73.0, "C": 27.0}, "method": "One cell of this glass, which learned potentials quenched from the melt and DFT then relaxed. One cell's values scatter about the glass's. Springs hindered gas molecules from forming while it was hot, and where there is Si they also hinder any O from bonding to C or H. The density is an input. So fast a quench leaves far more dangling bonds than a real film has, and the composition may really crystallise or unmix. VASP then calculated the cells in r²SCAN+rVV10 at one k-point, without spin. A cell counts as relaxed if no force is over 0.15 eV/Å. A learned potential proposes how the ions follow a strain or a field, and directions in which it slides are pinned. That can leave one cell's modulus a fifth too high. The moduli are Voigt's averages, an upper bound. Neighbours are counted within 0.4 Å of the sum of their covalent radii but not across four-membered rings, and their means are over the atoms other than hydrogen. The mean bond length averages each kind of bond's median, and leaves out bonds to hydrogen. The formation energy is from the elements' crystals and molecules, whose runs had their own cutoff and k-meshes, with no correction. The electrons' responses are plain r²SCAN's. The spectrum is of independent electrons on a finer mesh, with the empty bands raised by HSE06's shift. The index is at 633 nm, from ε∞ in a finite field, with that spectrum's dispersion. A defect's absorption can pull a cell's index below √ε∞.", "check_against_measurements": {"summary": "Against measurements on deposited films, at their measured densities, this method's mean error, and its root-mean-square error in a change, were: Young's modulus 15% high and 31% (9 cases, and 4 with no value); index 31% high and 76% (10 cases, and 7 with no value); dielectric constant κ 4% low and 23% (13 cases, and 1 with no value). Over amorphous materials of all sorts, they were 1% high and 2% for 50 bond lengths, and 1% high and 13% for 53 coordination numbers. The index did no better than predicting no change. No formation energy or thermal conductivity was compared.", "properties": {"Young's modulus": {"bar": "missed, with an error in a change of 31%, against a bar of 22% and 143% for predicting no change", "least_change_taken_as_resolved": "37%"}, "dielectric constant κ": {"bar": "missed, with an error in a change of 23%, against a bar of 15% and 40% for predicting no change", "least_change_taken_as_resolved": "27%"}, "mean bond length": {"bar": "missed, with an error in a change of 2.7% among films, against a bar of 2% and 22% for predicting no change", "least_change_taken_as_resolved": "4%"}, "mean coordination number": {"bar": "missed, with an error in a change of 13% (15% among films), against a bar of 10% and 69% for predicting no change", "least_change_taken_as_resolved": "17%"}}, "failed": {"refractive index": "an error in a change of 76%, against a bar of 3.5% and 18% for predicting no change"}}, "atoms_in_the_cell": {"B": 74, "C": 27}, "density_g_per_cm3": 1.938, "youngs_modulus_gpa": 233.257, "mean_coordination": 4.673, "mean_bond_length_angstrom": 1.736, "formation_energy_ev_per_atom": 0.36, "pressure_gpa": -9.785, "bulk_modulus_gpa": 125.689, "shear_modulus_gpa": 97.95, "hse06_gap_between_levels_at_gamma_ev": 0.483, "failures": ["It gave no response to a field. Its gap in r²SCAN is under 0.25 eV, which is too narrow for a finite field."], "structure_from_the_learned_potential": {"cubic_cell_side_angstrom": 9.876, "positions_angstrom": {"B": [[7.117, 7.515, 5.644], [5.442, 7.82, 1.658], [6.161, 6.429, 2.834], [1.52, 7.732, 5.295], [4.848, 4.962, 8.075], [5.366, 8.444, 7.182], [2.663, 9.09, 4.877], [2.322, 5.994, 8.052], [7.842, 7.451, 7.963], [9.227, 5.162, 9.072], [0.507, 0.842, 4.07], [8.324, 4.624, 1.774], [5.677, 9.465, 9.344], [0.988, 2.364, 9.805], [9.458, 3.484, 4.106], [4.528, 0.464, 2.128], [3.773, 5.959, 9.014], [1.125, 4.032, 2.16], [8.293, 2.847, 1.431], [3.295, 0.651, 5.774], [3.694, 6.387, 4.088], [5.409, 1.39, 0.545], [8.944, 5.97, 7.52], [9.243, 6.191, 4.258], [3.318, 9.229, 1.213], [8.459, 5.983, 0.552], [2.803, 1.097, 1.768], [3.229, 2.648, 3.817], [8.346, 7.466, 3.298], [1.632, 8.15, 3.48], [5.299, 5.955, 1.441], [7.926, 0.467, 0.009], [7.814, 9.034, 1.123], [5.985, 2.135, 8.42], [1.656, 9.71, 1.497], [1.729, 3.967, 9.628], [8.936, 0.568, 8.577], [0.365, 6.13, 0.288], [0.376, 9.2, 2.716], [9.601, 7.653, 7.602], [0.883, 1.018, 2.408], [5.25, 2.26, 1.974], [3.454, 8.099, 3.526], [7.541, 5.85, 8.774], [9.397, 3.448, 7.132], [2.431, 6.027, 5.352], [2.995, 4.442, 8.54], [8.837, 8.563, 9.093], [0.83, 9.183, 4.655], [7.522, 7.423, 9.718], [1.875, 9.002, 9.826], [8.16, 9.355, 6.922], [9.172, 2.029, 0.007], [6.504, 4.868, 2.192], [9.675, 8.075, 5.804], [2.125, 1.022, 0.012], [3.374, 7.594, 5.367], [3.82, 0.919, 0.354], [4.029, 6.386, 7.389], [1.605, 2.744, 4.718], [1.109, 6.457, 4.074], [2.361, 5.287, 3.842], [0.687, 6.386, 8.392], [3.333, 9.5, 9.206], [6.7, 3.184, 1.922], [2.681, 5.973, 1.38], [9.408, 1.96, 6.316], [0.597, 7.895, 9.364], [9.185, 7.622, 0.759], [2.452, 6.739, 2.86], [0.137, 2.267, 1.586], [8.186, 3.403, 9.484], [7.821, 5.92, 2.707], [9.771, 3.392, 8.791]], "C": [[8.475, 7.54, 4.892], [5.276, 6.414, 4.136], [9.431, 3.605, 2.451], [3.858, 4.203, 7.041], [1.487, 5.05, 0.948], [0.059, 2.141, 4.844], [2.873, 5.332, 6.73], [4.28, 0.636, 7.12], [3.947, 1.878, 2.685], [8.894, 8.442, 2.168], [4.073, 6.041, 0.657], [6.366, 8.332, 0.51], [5.727, 6.896, 5.337], [3.074, 2.2, 5.43], [9.147, 4.806, 4.996], [3.959, 2.884, 6.519], [6.35, 4.755, 8.512], [4.553, 9.398, 8.133], [6.966, 8.416, 6.926], [4.663, 7.383, 6.316], [2.086, 3.723, 3.5], [9.091, 4.772, 6.391], [6.473, 0.918, 9.319], [4.779, 1.934, 7.326], [4.38, 8.734, 2.346], [6.797, 3.473, 8.742], [8.952, 0.733, 7.096]]}}, "structure_relaxed_by_dft": {"cubic_cell_side_angstrom": 9.876, "positions_angstrom": {"B": [[7.142, 7.513, 5.638], [5.491, 7.817, 1.647], [6.169, 6.365, 2.83], [1.553, 7.737, 5.293], [4.857, 4.961, 8.099], [5.36, 8.418, 7.208], [2.675, 9.088, 4.846], [2.285, 5.951, 8.059], [7.884, 7.49, 7.958], [9.181, 5.165, 9.107], [0.549, 0.82, 4.072], [8.166, 4.482, 1.665], [5.768, 9.46, 9.314], [0.958, 2.319, 9.772], [9.443, 3.46, 4.113], [4.568, 0.449, 2.115], [3.746, 5.967, 9.029], [1.059, 4.032, 2.188], [8.273, 2.779, 1.421], [3.331, 0.663, 5.77], [3.74, 6.413, 4.078], [5.405, 1.347, 0.525], [8.91, 5.962, 7.528], [9.289, 6.167, 4.265], [3.346, 9.224, 1.168], [8.437, 6.032, 0.575], [2.783, 1.08, 1.772], [3.238, 2.676, 3.796], [8.432, 7.418, 3.267], [1.652, 8.139, 3.493], [5.285, 5.87, 1.465], [7.953, 0.509, 0.047], [7.813, 9.08, 1.151], [5.993, 2.189, 8.474], [1.67, 9.722, 1.446], [1.67, 3.931, 9.692], [8.893, 0.545, 8.53], [0.343, 6.159, 0.311], [0.388, 9.203, 2.687], [9.619, 7.624, 7.596], [0.918, 1.01, 2.404], [5.205, 2.185, 1.958], [3.452, 8.134, 3.469], [7.522, 5.901, 8.754], [9.386, 3.457, 7.109], [2.449, 6.008, 5.344], [2.952, 4.419, 8.619], [8.86, 8.58, 9.066], [0.786, 9.124, 4.62], [7.529, 7.451, 9.709], [1.91, 8.969, 9.839], [7.925, 9.56, 6.873], [9.142, 2.02, 9.858], [6.469, 4.798, 2.257], [9.723, 8.02, 5.851], [2.106, 0.986, 9.777], [3.366, 7.6, 5.404], [3.772, 1.044, 0.322], [3.964, 6.429, 7.43], [1.672, 2.837, 4.764], [1.136, 6.448, 4.062], [2.418, 5.28, 3.837], [0.666, 6.367, 8.4], [3.372, 9.521, 9.189], [6.661, 3.139, 1.95], [2.658, 5.896, 1.381], [9.424, 1.985, 6.309], [0.609, 7.869, 9.375], [9.194, 7.652, 0.76], [2.487, 6.723, 2.836], [0.157, 2.235, 1.552], [8.207, 3.518, 9.563], [7.847, 5.946, 2.493], [9.766, 3.374, 8.781]], "C": [[8.514, 7.526, 4.895], [5.314, 6.434, 4.139], [9.385, 3.539, 2.468], [3.847, 4.218, 7.072], [1.415, 5.043, 0.981], [0.225, 2.169, 4.885], [2.837, 5.287, 6.74], [4.314, 0.653, 7.13], [3.879, 1.844, 2.68], [8.901, 8.469, 2.176], [4.043, 5.933, 0.663], [6.394, 8.348, 0.502], [5.758, 6.885, 5.351], [3.147, 2.256, 5.429], [9.117, 4.782, 4.995], [3.978, 2.892, 6.521], [6.35, 4.799, 8.515], [4.587, 9.4, 8.149], [6.947, 8.435, 6.928], [4.658, 7.339, 6.349], [2.078, 3.743, 3.493], [9.031, 4.78, 6.389], [6.496, 0.944, 9.333], [4.801, 1.95, 7.34], [4.413, 8.728, 2.318], [6.803, 3.525, 8.795], [8.87, 0.767, 7.03]]}}, "run_times": ["melt and quenches on learned NEPs in LAMMPS, and an anneal on PET-MAD-S 1.6, 6 runs (99 to 101 atoms): 3,958 to 4,225 s each on 4 vCPUs (Intel Xeon).", "r²SCAN+rVV10 relaxation in VASP, 6 runs (99 to 101 atoms): 392 to 962 s each on 16 vCPUs (AMD EPYC, Intel Xeon).", "r²SCAN response to a field in VASP, 2 runs (99 atoms): 570 to 698 s each on 16 vCPUs (Intel Xeon).", "r²SCAN response to a field in VASP (again, by damped steps, as the Born charges had missed their sum rule) (99 atoms): 1,483 s on 16 vCPUs (Intel Xeon).", "r²SCAN+rVV10 force constants in VASP, 2 runs (99 atoms): 543 to 643 s each on 16 vCPUs (AMD EPYC).", "r²SCAN+rVV10 elastic constants in VASP, 6 runs (99 to 101 atoms): 712 to 1,481 s each on 16 vCPUs (AMD EPYC, Intel Xeon).", "HSE06 levels in VASP, 4 runs (99 to 101 atoms): 53 to 122 s each on 16 vCPUs (AMD EPYC).", "r²SCAN optical spectrum in VASP, 4 runs (99 to 101 atoms): 155 to 268 s each on 16 vCPUs (AMD EPYC, Intel Xeon).", "r²SCAN response to a field in VASP, with no result, 2 runs: 31 to 45 s each on 16 vCPUs (AMD EPYC)."]}